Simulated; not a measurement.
{"formula": "Ba5InTe6", "space_group": "C2/m", "property": "relaxed structure and formation energy", "method": {"name": "r²SCAN+rVV10", "program": "dft"}, "notes": ["A learned potential took the relaxation's first steps, and DFT finished it. No distortion of lower symmetry was looked for, except any that an order of spins or orbitals brings, so the crystal may be unstable against one.", "The values with spin–orbit coupling rest on a further run, with no atom moved and the spins started along c. All the others leave it out.", "The hull is built from a list of measured and predicted phases of these elements, in the same method. Most of those were relaxed by a learned potential and then loosely by DFT, which in a few left the potential's cell as it was.", "A label such as Ba1 counts that element's sites, in the structure's order.", "The formation energy is relative to bcc Ba, fcc In and trigonal Te.", "Our list of phases has no other structure of this formula, so none was compared.", "Its gap is called direct or indirect in the zone of the magnetic cell, which is twice as large as the crystal's primitive cell and folds its bands.", "r²SCAN+rVV10 can choose the wrong magnetic order, or give one to a crystal that really has none."], "caution": "Some of these results are doubtful; see the notes after them.", "values": {"formation_energy_eV_per_atom": -1.742, "energy_above_hull_meV_per_atom": 92, "cohesive_energy_eV_per_atom": 4.14, "band_gap_eV": 0.22, "gap_is_direct": false, "least_direct_gap_eV": 0.28, "density_g_per_cm3": 5.25, "volume_Å3_per_atom": 41.3, "magnetic_order": "antiferromagnetic", "kind_of_order_is_decided_in_this_method": true, "net_moment_μB_per_formula_unit": 0.0, "formation_energy_with_spin_orbit_eV_per_atom": -1.737, "band_gap_with_spin_orbit_eV": 0.2, "dimensions_of_bonding": 3, "is_polar": false, "nearest_neighbours_Å": {"In–Te": 3.31, "Ba–Te": 3.45}, "neighbours": {"Ba1": "6 Te (4 at 3.45 and 2 at 3.60 Å) [BaTe₆ octahedron, angles 85 to 95°]", "Ba2": "6 Te (2 at 3.45, 2 at 3.46 and 2 at 3.58 Å) [BaTe₆ octahedron, angles 85 to 93°]", "Ba3": "6 Te (4 at 3.47 and 2 at 3.48 Å) [BaTe₆ octahedron, angles 85 to 92°]", "In": "6 Te (4 at 3.31 and 2 at 3.32 Å) [InTe₆ octahedron]", "Te1": "1 In at 3.32 Å and 5 Ba (2 at 3.46, 2 at 3.47 and 1 at 3.60 Å)", "Te2": "1 In at 3.31 Å and 5 Ba at 3.45 to 3.58 Å"}, "lowest_mixture_of_other_formulas": [{"formula": "BaTe", "space_group": "Fm-3m", "share_of_atoms": 0.833, "formation_energy_eV_per_atom": -2.114, "structure_is_from": "the Materials Project"}, {"formula": "InTe", "space_group": "R3m", "share_of_atoms": 0.167, "formation_energy_eV_per_atom": -0.439, "structure_is_by_analogy": true}], "energy_above_that_mixture_meV_per_atom": 92}, "structure": {"cell": {"a": 8.466, "b": 14.666, "c": 8.469, "beta": 109.49}, "sites": [["Ba", "2a", 0, 0, 0], ["Ba", "4g", 0, 0.3312, 0], ["Ba", "4h", 0, 0.1661, 0.5], ["In", "2d", 0, 0.5, 0.5], ["Te", "4i", 0.2628, 0, 0.7423], ["Te", "8j", 0.2396, 0.3408, 0.7408]], "relaxed_in": "r²SCAN+rVV10", "before_relaxation": {"source": "a calculated one from the Alexandria database", "space_group": "C2/m", "cell": {"a": 8.57, "b": 14.848, "c": 8.571, "beta": 109.48}, "sites": [["Ba", "2a", 0, 0, 0], ["Ba", "4g", 0, 0.3323, 0], ["Ba", "4h", 0, 0.1664, 0.5], ["In", "2d", 0, 0.5, 0.5], ["Te", "4i", 0.2608, 0, 0.7427], ["Te", "8j", 0.2413, 0.3397, 0.7424]]}}, "notes_on_the_results": {"notes": ["Through their 6 Te, Ba1 and Ba2 each share edges with 10 Ba and 2 In, and corners with 4 Ba (Ba–Te–Ba 175°) and 2 In. Through its 6 Te, Ba3 shares edges with 9 Ba and 3 In, and corners with 6 Ba (Ba–Te–Ba 175°). Through its 6 Te, In shares edges with 12 Ba, and corners with 6 Ba.", "Spin–orbit coupling changes the gap by at most a third, and on average narrows the direct gaps by under a third of the least one, so the bands are taken not to be inverted by it. Its band edges weren't searched for again with spin–orbit coupling, so its gap with that may be too wide.", "In r²SCAN+rVV10, a gap as narrow as this crystal's is often half the real one, or less."], "on_the_method": {"known_error": "On compounds with a large volume per atom in our tests, it missed measured formation enthalpies by 0.06 eV per atom and volumes by 1.7% on average. Its competing phases and elements may have used any of our builds. Put on one zero, their energies agreed within 0.13 meV per atom in nine of ten, but about one magnetic run in fifty ended in another state."}}, "run_times": {"relaxation_and_ground_state": ["The learned potential PET-MAD, first guess at the structure, which DFT may not use (12 atoms): 13 s on 4 vCPUs (AMD EPYC).", "r²SCAN+rVV10 single point (12 atoms, 3×3×3 k-mesh, spin-polarised): 22 s on 4 vCPUs (AMD EPYC).", "r²SCAN+rVV10 single point, 12 runs (light settings): from 10 s (12 atoms, 84 k-points) to 40 s (24 atoms, 42 k-points, spin-polarised) on 16 vCPUs, summing to 4.4 min.", "r²SCAN+rVV10 relaxation, 3 runs (spin-polarised): from 39 s (12 atoms, 100 k-points, 5 steps) to 1.7 min (24 atoms, 96 k-points, 3 steps) on 16 vCPUs (AMD EPYC), summing to 3.0 min.", "r²SCAN+rVV10 single point with band energies, 4 runs (24 atoms, spin-polarised): from 36 s (18 k-points, bands at 14 k-points) to 4.7 min (96 k-points, bands at 106 k-points) on 16 vCPUs, summing to 10 min.", "r²SCAN+rVV10+SOC single point with band energies (24 atoms, 18 k-points, bands at 14 k-points): 89 s on 16 vCPUs (AMD EPYC).", "Together these used 5.1 vCPU-hours."]}}